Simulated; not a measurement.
{"formula": "Ba2SnOF6", "space_group": "Cc", "property": "electric field gradients and quadrupole couplings", "method": {"name": "r²SCAN", "program": "dft", "known_error": "In our tests on 74 crystals, 83 quadrupole couplings of various elements lay typically 10% from the measured ones, and within 25% four times in five, though small ones can be far off."}, "notes": ["The gradients are for atoms at rest. Vzz is the tensor's principal value of largest size. A coupling is the size of eQVzz/h, for the isotope's tabulated quadrupole moment Q (Stone, IAEA, INDC(NDS)-0833, 2021). A site's number counts its element's sites in the structure's order.", "Spin–orbit coupling is left out, which can move the gradients at and beside Sn. In our tests it moved some heavy elements' by next to nothing, and Bi's in Bi₂Se₃ by over half.", "The remaining notes are on the crystal's structure and ground state.", "The gap of a halide in r²SCAN is typically 25 to 35% too narrow, by our tests."], "caution": "Some of these results are doubtful; see the notes after them.", "structure": {"cell": {"a": 11.584, "b": 9.526, "c": 7.206, "beta": 126.39}, "sites": [["Ba", "4a", 0, 0.1172, 0], ["Ba", "4a", 0.2077, 0.3252, 0.6569], ["Sn", "4a", 0.3835, 0.0018, 0.5587], ["O", "4a", 0.3818, 0.0805, 0.8071], ["F", "4a", 0.0113, 0.1416, 0.379], ["F", "4a", 0.0715, 0.4003, 0.1879], ["F", "4a", 0.1883, 0.0905, 0.8976], ["F", "4a", 0.2838, 0.1834, 0.3826], ["F", "4a", 0.3218, 0.4603, 0.0492], ["F", "4a", 0.4918, 0.1723, 0.2355]], "relaxed_in": "r²SCAN", "starting_structure": "a guess, made by putting other elements into another crystal's structure, and relaxing or resizing it with learned potentials"}, "values": {"sites": {"Ba1": {"Vzz_1e21_V_per_m2": 9.91, "asymmetry": 0.86, "isotope": "137Ba", "quadrupole_coupling_size_MHz": 56.6, "highest_NQR_line_MHz": 31.6}, "Ba2": {"Vzz_1e21_V_per_m2": -9.22, "asymmetry": 0.49, "isotope": "137Ba", "quadrupole_coupling_size_MHz": 52.6, "highest_NQR_line_MHz": 27.3}, "Sn": {"Vzz_1e21_V_per_m2": -21.1, "asymmetry": 0.12}, "O": {"Vzz_1e21_V_per_m2": 10.0, "asymmetry": 0.52, "Vzz_axis": "along c", "isotope": "17O", "quadrupole_coupling_size_MHz": 6.21, "highest_NQR_line_MHz": 1.78}, "F1": {"Vzz_1e21_V_per_m2": -1.19, "asymmetry": 0.57}, "F2": {"Vzz_1e21_V_per_m2": 8.41, "asymmetry": 0.15}, "F3": {"Vzz_1e21_V_per_m2": 8.3, "asymmetry": 0.14}, "F4": {"Vzz_1e21_V_per_m2": 7.54, "asymmetry": 0.23}, "F5": {"Vzz_1e21_V_per_m2": 1.58, "asymmetry": 0.71}, "F6": {"Vzz_1e21_V_per_m2": 9.23, "asymmetry": 0.33}}}, "ground_state": {"method": "r²SCAN", "program": "dft", "energy_above_hull_meV_per_atom": 4, "magnetic_order": "none"}, "notes_on_the_results": {"notes": ["By Löwdin's projections, O's p orbital along the axis of Vzz holds 1.52 electrons, and the two across it 1.78 each on average. These counts move charge from anions to cations, so they compare only between sites with like neighbours, and to about 0.03 electron. In our tests such counts followed large changes of a gradient, but not always those of about 10%.", "Where the asymmetry is near 1, Vzz's sign and axis say little."]}, "run_times": {"this_property": ["r²SCAN single point with electric field gradients (20 atoms, 120 k-points): 12 s on 16 vCPUs (AMD EPYC).", "r²SCAN single point (20 atoms, 120 k-points): 20 s on 16 vCPUs (AMD EPYC).", "Together these used 8.5 vCPU-minutes."]}}